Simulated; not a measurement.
{"material": "5 layers of WS₂, stacked as AbA BaB AbA BaB AbA", "series": ["5 layers of WS₂: the stacking changes"], "method": "Plane-wave PAW DFT in VASP, with static nuclei and a dipole correction, for a free-standing stack. It's relaxed in r²SCAN+rVV10 at 380 eV and 12×12 k-points, and again in each of rev-vdW-DF2, optB86b-vdW and LDA, on that method's own lattice. The lattice is the lone layer's. HSE06-D3(BJ) gives single points on the r²SCAN+rVV10 structures, at 350 eV and 6×6 k-points. Levels are generalised Kohn–Sham ones, on the mesh and the lines of symmetry, or for HSE06 on its mesh and at the main method's edges and valleys. Spin–orbit coupling is left out unless it's named, and starts with spin were tried in r²SCAN+rVV10. Each layer's type of structure is assumed, and it may never have been made in that form. The stacking is chosen, and keeps its threefold symmetry. It needn't be the lowest. The FFT grids are set by hand, so that compared runs share them, and VASP warns wherever one is under its accurate size.", "definitions": "A stacking's letters are its planes' sites from the bottom, with capitals for the anions and a space between layers. Two layers are parallel if the sites run the same way from the first plane of each to its second. The binding energy is against the layers alone on the same lattice, per area of one interface, and a spacing is between the facing planes of atoms. The potential's step is the electrostatic potential in the vacuum above less that below, and so is positive where the dipole points up. An electron's vacuum level is that much higher below than above. The polarisation is the dipole per area, which is ε₀ times the step. The moved electrons are those that cross the middle of a gap as the layers are put together.", "known_errors": ["Against measurements, r²SCAN+rVV10's mean absolute error, as a share of their mean, is 16% for the steps of BN's and four dichalcogenides' parallel stacks of 2 to 6 layers (chiefly Wang et al., arXiv:2108.07659, and Cao et al., arXiv:2407.20303; 14 values, mostly too low; 18% in changes between like cases, with 13 of 16 the right way; mark met); 0.3% for hexagonal layers' lattice constants, against their bulk crystals' (11 values, mostly too high; 2.2% in changes between like cases, with 53 of 53 the right way; mark met); 1.6% for the distances between layers' middles, against their bulk crystals' (13 values, mostly too high; 3.4% in changes between like cases, with 67 of 67 the right way; mark met). The marks are our own, and were set beforehand.", "r²SCAN+rVV10's steps are 10% off measured ones in bilayers and 20% in thicker stacks, for BN and dichalcogenides. It puts MoS₂'s above those of WS₂, MoSe₂ and WSe₂, where the one study of all four puts it lowest.", "The LDA has no long-range dispersion. Its binding energies in an early sample of bilayers differ from r²SCAN+rVV10's by 34% (144 cases, mostly below, and 50% at worst).", "Band edges and gaps weren't checked against measurements. These methods' gaps, HSE06's included, are usually under a free layer's quasiparticle gap."], "layers": [{"layer": "WS₂", "structure": "trigonal prismatic (H)", "r²SCAN+rVV10": {"own_lattice_constant_A": 3.173, "strain_percent": 0.0, "size_of_its_own_step_V": 0.0}}], "each_layer_against_the_one_below": ["antiparallel", "antiparallel", "antiparallel", "antiparallel"], "lattice_constant_A": {"r²SCAN+rVV10": 3.173, "rev-vdW-DF2": 3.17, "optB86b-vdW": 3.168, "LDA": 3.131}, "binding_energy_meV_per_A2": {"r²SCAN+rVV10": 22.73, "LDA": 12.67}, "spacings_from_the_bottom_A": {"r²SCAN+rVV10": [3.132, 3.124, 3.124, 3.132], "rev-vdW-DF2": [3.056, 3.055, 3.055, 3.056], "optB86b-vdW": [3.076, 3.075, 3.075, 3.076], "LDA": [2.948, 2.954, 2.954, 2.948]}, "potential's_step_mV": {"r²SCAN+rVV10": 0.0, "rev-vdW-DF2": 0.0, "optB86b-vdW": 0.0, "LDA": 0.0, "HSE06-D3(BJ)": 0.0}, "methods_agree_on_its_sign": "too small to tell", "polarisation_pC_per_m": {"r²SCAN+rVV10": 0.0, "rev-vdW-DF2": 0.0, "optB86b-vdW": 0.0, "LDA": 0.0, "HSE06-D3(BJ)": 0.0}, "rise_of_the_mean_potential_at_the_atoms_from_each_layer_to_the_next_mV": {"r²SCAN+rVV10": [6.9, 0.3, -0.3, -6.9], "rev-vdW-DF2": [8.1, 0.1, -0.1, -8.1], "rev-vdW-DF2 with spin–orbit coupling": [8.1, 0.1, -0.1, -8.1], "optB86b-vdW": [7.1, 0.1, -0.1, -7.1], "LDA": [11.8, -0.1, 0.1, -11.8], "HSE06": [6.2, 0.2, -0.2, -6.2]}, "electrons_moved_up_across_each_gap_1e12_per_cm2": {"r²SCAN+rVV10": [-0.07, 0.0, 0.0, 0.07]}, "gap_eV": {"r²SCAN+rVV10": 1.23, "rev-vdW-DF2": 1.058, "rev-vdW-DF2 with spin–orbit coupling": 1.006, "optB86b-vdW": 1.093, "LDA": 0.935, "HSE06": 1.686}, "valence_and_conduction_edges_against_the_vacuum_above_eV": {"r²SCAN+rVV10": [-5.334, -4.104], "rev-vdW-DF2": [-5.373, -4.316], "rev-vdW-DF2 with spin–orbit coupling": [-5.367, -4.362], "optB86b-vdW": [-5.345, -4.252], "LDA": [-5.301, -4.365], "HSE06": [-5.537, -3.852]}, "their_places": {"r²SCAN+rVV10": ["Γ, with 6%, 26%, 37%, 26% and 6% on the layers from the bottom", "0.53 of the way from Γ to K, with 8%, 25%, 33%, 25% and 8% on the layers from the bottom"], "rev-vdW-DF2 with spin–orbit coupling": ["Γ, with 6%, 26%, 37%, 26% and 6% on the layers from the bottom", "0.53 of the way from Γ to K, with 6%, 33%, 21%, 33% and 6% on the layers from the bottom"], "HSE06": ["Γ, with 6%, 26%, 37%, 26% and 6% on the layers from the bottom", "0.53 of the way from Γ to K, with 9%, 25%, 33%, 25% and 9% on the layers from the bottom"]}, "r²SCAN+rVV10_structure": {"cell_A": [[2.7482, -1.5867, 0.0], [2.7482, 1.5867, 0.0], [0.0, 0.0, 43.0]], "fractional_positions": {"S": "0.0000 0.0000 0.1725; 0.0000 0.0000 0.2453; 0.3333 0.3333 0.3182; 0.3333 0.3333 0.3910; 0.0000 0.0000 0.4636; 0.0000 0.0000 0.5364; 0.3333 0.3333 0.6090; 0.3333 0.3333 0.6818; 0.0000 0.0000 0.7547; 0.0000 0.0000 0.8275", "W": "0.3333 0.3333 0.2089; 0.0000 0.0000 0.3546; 0.3333 0.3333 0.5000; 0.0000 0.0000 0.6454; 0.3333 0.3333 0.7911"}}, "run_times": ["r²SCAN+rVV10 relaxation in VASP, 3 runs (3 atoms): 62 to 98 s each on 8 vCPUs (AMD EPYC).", "r²SCAN+rVV10 relaxation in VASP (15 atoms): 562 s on 16 vCPUs (Intel Xeon).", "r²SCAN+rVV10 single point and bands in VASP (15 atoms): 363 s on 32 vCPUs (AMD EPYC).", "rev-vdW-DF2 relaxation in VASP, 3 runs (3 to 15 atoms): 80 to 357 s each on 8 vCPUs (AMD EPYC).", "rev-vdW-DF2 single point and bands in VASP (15 atoms): 258 s on 16 vCPUs (AMD EPYC).", "rev-vdW-DF2 single point and bands with spin–orbit coupling in VASP (15 atoms): 835 s on 32 vCPUs (Intel Xeon).", "optB86b-vdW relaxation in VASP, 3 runs (3 to 15 atoms): 68 to 487 s each on 8 vCPUs (AMD EPYC).", "optB86b-vdW single point and bands in VASP (15 atoms): 374 s on 16 vCPUs (AMD EPYC).", "LDA relaxation in VASP, 3 runs (3 to 15 atoms): 35 to 542 s each on 8 vCPUs (AMD EPYC).", "LDA single point and bands in VASP (15 atoms): 350 s on 16 vCPUs (AMD EPYC).", "r²SCAN+rVV10 single points with spin in VASP (15 atoms): 782 s on 16 vCPUs (AMD EPYC).", "r²SCAN+rVV10 single points of the layers, together and alone, in VASP (15 atoms): 519 s on 16 vCPUs (Intel Xeon).", "HSE06-D3(BJ) single point in VASP (15 atoms): 1,115 s on 32 vCPUs (AMD EPYC)."]}